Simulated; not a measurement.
{"formula": "Ca2CuAg3", "space_group": "Fmmm", "property": "optical response and colour of a metal", "method": {"name": "r²SCAN", "program": "dft", "known_error": "In our tests on 21 metals, its reflectance near 633 nm missed the measured one by 4 percentage points in the median, but by 19 to 28 in copper, TiN and AuAl₂, and in an earlier test by 38 in VN."}, "notes": ["The spectrum is that of independent particles, without local fields or spin–orbit coupling. The free electrons' damping isn't calculated, but taken as 0.1 eV. The transitions between bands are smeared by 0.1 eV, and their lifetimes, which would smooth peaks and dips, are left out.", "A reflectance is a flat surface's at normal incidence, and the colour is that of its mirror reflection in daylight. They and ε are means over polarisations. The film is free-standing and has that mean ε, and the sunlight is AM1.5G. The sphere is far smaller than the wavelength, and a value for a range is a mean over photon energy.", "r²SCAN puts the filled d bands of Ag too high, so any transitions from them begin too low, in a true metal by some tenths of an eV.", "The lowest plasmon is taken as the first energy at which ε₁ rises through zero with an ε₂ under 2, or under 5 if that zero is sharp. The strongest peak of energy loss can lie far higher. Over 8 eV ε₁ often grazes zero, so the plasmon can be many eV wide, and another zero could have counted. Its energy hasn't been tested against measurement."], "values": {"unscreened_plasma_energy_of_free_electrons_eV": 5.67, "least_unscreened_plasma_energy_over_polarisations_eV": 4.87, "polarisation_of_plasmon_and_onset": "along c", "lowest_plasmon_eV": 8.47, "interband_onset_eV": null, "reflectance_percent": {"450 nm": 62, "550 nm": 71, "633 nm": 70, "650 nm": 68}, "permittivity_at_633_nm": {"ε1": -8.5, "ε2": 10}, "interband_ε2": {"0.5 eV": 23, "0.75 eV": 5.8, "1 eV": 5.2, "1.25 eV": 24, "1.5 eV": 16, "2 eV": 10, "3 eV": 5.0, "5 eV": 3.2}, "plasmonic_quality_−ε1/ε2_at_633_nm": 0.81, "colour_CIELAB": {"L*": 87, "a*": -4, "b*": 7, "C*": 8}, "sunlight_absorbed_by_an_opaque_piece_percent": 30, "daylight_through_a_10_nm_film_percent": 37, "width_of_hyperbolic_range_eV": 0.28, "absorption_of_a_small_sphere_in_water_um2_per_um3": {"400 to 700 nm": 30, "700 to 1350 nm": 8.0}, "mean_interband_ε2_from_800_to_2500_nm": 13}, "structure": {"cell": {"a": 7.389, "b": 9.172, "c": 15.864}, "sites": [["Ca", "8f", 0.25, 0.25, 0.25], ["Ca", "8g", 0.2504, 0, 0], ["Cu", "8i", 0, 0, 0.1664], ["Ag", "8i", 0, 0, 0.3281], ["Ag", "16m", 0, 0.2421, 0.086]], "relaxed_in": "r²SCAN", "starting_structure": "a calculated one from the Alexandria database"}, "ground_state": {"method": "r²SCAN", "program": "dft", "energy_above_hull_meV_per_atom": 62, "magnetic_order": "none"}, "notes_on_the_results": {"notes": ["The free electrons' plasma energy is 5.67 eV (4.9 along a, 6.0 along b and 6.1 along c). The plasmon is given for light polarised along c, where the crystal conducts best. That polarisation's ε₁ first rises through zero at 4.46 eV, but with an ε₂ of 2.6 that is too damped to count as a plasmon. With such a loss a zero counts only if its width is under a fifth of its energy, and this one's width is 1.63 eV. The lowest zero that is sharp, or has little loss, is the plasmon at 8.47 eV. By axis, the lowest plasmons are: 1.53 eV along a, none under 8 eV (a zero at 4.51 eV is too damped) along b and none under 8 eV (a zero at 4.46 eV is too damped) along c.", "Up to 8 eV, the mean ε₂ of the transitions between bands has local peaks of 24 at 1.3 eV and 3.5 at 4.8 eV. For light polarised along c, the ε₂ of the transitions between bands is already over 1 at 0.3 eV, the lowest energy that is looked at, so no onset is given. A clear window, in which it stays under 1 just above the plasmon, is looked for only where the plasmon lies under 5 eV.", "At 633 nm, by axis, ε is 11 + 15i along a, −18 + 8.3i along b and −18 + 8.4i along c. Depending on the polarisation, it reflects 43% along a, 83% along b and 83% along c, a contrast of 40 points.", "Between 0.5 and 5 eV, a small sphere of it in water absorbs with its most prominent peak at 3.82 eV, where its cross-section for each volume is 128 μm² per μm³ and ε is −2.6 + 2.5i for the polarisation that absorbs most. The sphere's plasmon needs ε₁ near −3.5 and a small ε₂.", "From 1.60 eV to 1.88 eV the crystal is hyperbolic: ε₁ is negative for one polarisation and positive for another, and in both larger in size than ε₂. The loss matters least at 1.80 eV, where ε is 9.9 + 7.1i along a, −20 + 15i along b and −21 + 15i along c. Its lower end is set by the positive ε₁, and just beyond it ε is 2.0 + 2.2i along a. Its upper end is set by the positive ε₁, and just beyond it ε is 11 + 11i along a."]}, "run_times": {"this_property": ["r²SCAN single point with independent-particle optics (12 atoms, 256 k-points, 194 bands, k·p interpolation between the k-points): 4.3 min on 4 vCPUs (Intel Xeon)."]}}